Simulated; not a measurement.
{"formula": "Ag3SbO4", "space_group": "P4_122", "property": "point defect", "of": {"defect": "Ag vacancy", "site_is_one_of": [["Ag", "4a", 0, 0.1804, 0], ["Ag", "4a", 0, 0.7374, 0], ["Ag", "4b", 0.5, 0.7992, 0]]}, "method": {"name": "r²SCAN supercell at one k-point, searched from several starting structures in PBEsol, corrected for its size, and set against HSE06's band edges", "program": "VASP 6.6.1, with our DFT code for the band edges and the permittivity, and pydefect 0.10.1 for the correction", "known_error": "This sort of defect wasn't checked systematically, but donors' levels deeper than 0.1 eV were 0.4 eV from measured ones on average, and anion vacancies' 0.6 eV; formation energies were 0.5 eV off for Schottky and Frenkel pairs, nearly all in halides, and a like calculation of neutral oxygen vacancies was 0.8 eV off."}, "notes": ["The band edges are HSE06's, by our DFT code, 1.1 eV apart. Aligned by the mean electrostatic potential, HSE06's valence-band top lies 0.76 eV below r²SCAN's, and its conduction-band bottom 0.09 eV above r²SCAN's, whose gap is 0.22 eV with the supercell's settings. These values leave out spin–orbit coupling, which narrows the ground state's gap by 0.02 eV. Unless it is said below, a deep level stays put while those edges move, so its depth changes by that edge's shift.", "The remaining notes are on the crystal's structure and ground state.", "r²SCAN puts Cu's and Ag's filled d levels too high, so such a compound's gap is typically 0.8 to 1.5 eV too narrow, and can close."], "caution": "Some of these results are doubtful; see the notes after them.", "structure": {"cell": {"a": 7.15, "c": 8.735}, "sites": [["Ag", "4a", 0, 0.1804, 0], ["Ag", "4a", 0, 0.7374, 0], ["Ag", "4b", 0.5, 0.7992, 0], ["Sb", "4b", 0.5, 0.2791, 0], ["O", "8d", 0.0866, 0.3047, 0.7337], ["O", "8d", 0.3042, 0.4842, 0.9799]], "relaxed_in": "r²SCAN", "starting_structure": "a calculated one from the Materials Project"}, "values": {"stable_charges": null, "transition_levels": null, "formation_energy_with_fermi_level_at_valence_band_top_eV": null, "formation_energy_with_fermi_level_in_mid_gap_eV": null}, "ground_state": {"method": "r²SCAN", "program": "our DFT code", "energy_above_hull_meV_per_atom": 6, "magnetic_order": "none"}, "notes_on_the_results": {"notes": ["By its imaginary polar vibration the perfect crystal would distort at 0 K, and these numbers are for the undistorted form.", "Charges from +1 to −1 were calculated, in a supercell of 64 atoms whose images lie 10.1 Å apart. There, at one mean-value k-point, away from Γ, VASP relaxed eleven defect structures with PBEsol, and then, with r²SCAN, the best at each charge that the defect held. A relaxation stops, often at its first step in the second functional, once it is predicted to gain under 4 meV more in the first or 8 meV in the second, and that gain is counted. One that runs out of steps may have up to 50 meV left. The size correction (after Kumagai and Oba) uses a static permittivity taken as 13 to 23 by axis. In our DFT code's perturbation theory with r²SCAN a polar vibration is imaginary, at 23i cm⁻¹, so the crystal has no static permittivity of its own, and that vibration is taken as real and very soft.", "The defect's levels aren't settled, since at a charge of +1 and −1 the whole cell rearranged. Started from the same rearrangement, the perfect supercell falls by 0.27 eV in PBEsol, so at the search's rough settings the crystal itself isn't stable.", "These further numbers aren't settled. States at a charge of +1 and −1 aren't counted, since the whole cell rearranged. If they are counted, then by r²SCAN's own states, at +1 and −1, the charge is −1 throughout the gap, and the uncounted state at a charge of +1 misses being stable by 0.70 eV. A rearranged cell's energy may include the 0.27 eV that the perfect supercell gains too. The formation energy in mid-gap is then 1.03 eV, under the conditions of growth that favour the defect most."]}, "run_times": {"this_property": ["Our DFT code, HSE06 single point (32 atoms, 32 k-points): 3.8 min on 16 vCPUs (AMD EPYC).", "Our DFT code, r²SCAN single point with band energies (32 atoms, 54 k-points, bands at 4 k-points): 40 s on 4 vCPUs (AMD EPYC).", "Our DFT code, r²SCAN DFPT Γ-point phonons, permittivity and Born charges with their ground state (32 atoms, 96 k-points, further k-points of its own for the field's response): 9.0 min on 16 vCPUs (AMD EPYC).", "Our DFT code, r²SCAN DFPT Γ-point phonons with their ground state (32 atoms, 360 k-points): 19 min on 16 vCPUs (AMD EPYC).", "pydefect, finite-size charge corrections, 13 runs: 2 to 4 s each on 4 vCPUs (AMD EPYC), summing to 40 s.", "Its runs, timed or not, include those on the perfect crystal, and any on an element, but not those behind its hull of competing phases."]}}